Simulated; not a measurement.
{"formula": "Cu2HgSnS4", "space_group": "I-42m", "property": "point defect", "of": {"defect": "interstitial H"}, "method": {"name": "HSE06 supercell at one k-point, with the atoms held where r²SCAN left them after a search in PBEsol, and corrected for its size", "program": "VASP 6.6.1, with our DFT code for the band gap and the permittivities, and pydefect 0.10.1 for the correction", "known_error": "Hydrogen's levels were 0.09 eV from measured ones on average in eight semiconductors; those tests had no host whose gap r²SCAN closes."}, "notes": ["Charges from +1 to −1 were calculated, in a supercell of 48 atoms whose images lie 10.4 Å apart. There, at one mean-value k-point, away from Γ, VASP relaxed eleven defect structures with PBEsol, and then, with r²SCAN, the best at each charge that the defect held. A relaxation stops, often at its first step in the second functional, once it is predicted to gain under 4 meV more in the first or 8 meV in the second, and that gain is counted. One that runs out of steps may have up to 50 meV left. The size correction (after Kumagai and Oba) uses a static permittivity of 18.3 to 18.4 by axis, from our DFT code's perturbation theory with r²SCAN. That functional gives this crystal next to no gap, so the permittivity is a rough one, from a coarse k-mesh that avoids the points of high symmetry.", "A shallow level's depth isn't the hybrid's own, since the model takes its mass and permittivity from the study in r²SCAN.", "The remaining notes are on the crystal's structure and ground state.", "r²SCAN puts Cu's and Ag's filled d levels too high, so such a compound's gap is typically 0.6 to 1.1 eV too narrow, and can close."], "caution": "Some of these results are doubtful; see the notes after them.", "values": {"host_band_gap_eV": 0.69, "stable_charges": [1, 0], "transition_levels": [{"charges": "+1/0", "above_valence_band_eV": 0.69, "below_conduction_band_eV": 0.0, "kind": "shallow donor"}]}, "structure": {"cell": {"a": 5.587, "c": 10.934}, "sites": [["Cu", "4d", 0, 0.5, 0.25], ["Hg", "2a", 0, 0, 0], ["Sn", "2b", 0, 0, 0.5], ["S", "8i", 0.2399, 0.2399, 0.3588]], "relaxed_in": "r²SCAN", "starting_structure": "a calculated one from the Materials Project"}, "ground_state": {"method": "r²SCAN", "program": "our DFT code", "energy_above_hull_meV_per_atom": 6, "magnetic_order": "none"}, "notes_on_the_results": {"notes": ["VASP then ran HSE06 on two of the defect's structures and on the perfect cell, with the atoms held. Those are the states that were stable in r²SCAN or might become so, and the hybrid hasn't tested any other charge. The valence-band top is the perfect cell's highest level, moved by r²SCAN's step from its k-point to the true top, and the gap of 0.7 eV is HSE06's by our DFT code. Spin–orbit coupling is left out, and may narrow that gap by up to a few tenths of an eV.", "As the Fermi level rises through the gap, the defect's charge goes from +1 to 0. (+1/0) is shallow: no deeper state of its electron was found, and a hydrogen-like model with a calculated band mass of 0.088 free-electron masses binds it by under 0.01 eV. No negative state was found to be stable in the gap.", "Counting from the valence-band top, the study from r²SCAN's energies, in the same gap, has (+1/0) shallow, under 0.01 eV from the conduction-band bottom by a hydrogen-like model.", "At a charge of +1, it has 1 S at 1.39 Å.", "In HSE06 some of the charge is in a band at a charge of 0, so that state is left out.", "These further numbers aren't settled. A state at a charge of 0 isn't counted, since some of the charge is in a band. If it is counted, then by HSE06's own states, at +1 and 0, (+1/0) lies 0.90 eV inside the conduction band. The energy of so spread an electron depends on the cell. At its one k-point, the perfect crystal's lowest empty level lies 1.09 eV above the conduction-band bottom, and the electron gains up to 0.13 eV by exchange with itself.", "Only its likeliest places were calculated, so a lower one may have been missed. With so narrow a gap in r²SCAN the bands are far from parabolic, so the band mass is rough, and so is a shallow level's depth. Only the nearest neighbours are listed, so longer bonds may be left out.", "In r²SCAN the crystal's bands meet or nearly do, so its step to the valence-band top is rough."]}, "run_times": {"this_property": ["Our DFT code, r²SCAN single point (8 atoms, 75 k-points): 6 s on 4 vCPUs (AMD EPYC).", "Our DFT code, HSE06 single point with band energies, 2 runs (8 atoms, 5×5×5 k-mesh): 45 s (bands at 1 k-point) and 64 s (bands at 3 k-points) on 16 vCPUs (AMD EPYC).", "Our DFT code, HSE06 single point (8 atoms, 5×5×5 k-mesh): 38 s on 16 vCPUs (AMD EPYC).", "Our DFT code, r²SCAN single point with band energies (8 atoms, 147 k-points, bands at 4 k-points): 13 s on 4 vCPUs (Intel Xeon).", "Our DFT code, r²SCAN DFPT permittivity and Born charges with their ground state (8 atoms, 75 k-points): 9.5 min on 4 vCPUs (AMD EPYC).", "Our DFT code, r²SCAN DFPT Γ-point phonons with their ground state (8 atoms, 75 k-points): 7.8 min on 16 vCPUs (AMD EPYC).", "pydefect, finite-size charge corrections, 12 runs: 2 to 3 s each on 4 vCPUs (AMD EPYC), summing to 27 s.", "Its runs, timed or not, include those on the perfect crystal, and the semilocal search for the defect's structures."]}}